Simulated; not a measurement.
{"formula": "YAgSn", "space_group": "P6_3mc", "property": "orbital make-up of the electronic states", "method": {"name": "r²SCAN, with Löwdin's projections of the states", "program": "our DFT code", "known_error": "In our tests on 61 crystals, our DFT code and VASP agreed within 0.05 eV on a centre and 1 point on a share nine times in ten, but another choice of orbitals often changes a share by 10 to 60% of itself, and typically moves a centre by 0.1 eV, or by 0.3 for an early metal's d and 0.7 for a metal's p."}, "notes": ["Our DFT code projects the states on free atoms' orbitals, made orthogonal by Löwdin's method, and our own script averages over energy, so counts and shares are approximate.", "A shell's centre is the mean energy of the middle 80% of its filled states, over all its element's atoms, and its marks are the means around their 10% and 90% points. Its count includes its share of the bonds, so a formally empty shell has one too.", "Energies are from the Fermi level, and states are counted down to −12 eV, or −17 for Y 4d, Sn 5s and Sn 5p. A shell may have gaps between its marks, so its centre is a mean and needn't be a level. Weight in a distant band can pull a mark far out, and the centre too.", "Densities of states are of both spins, and are converged to about 5%, except beside narrow peaks and in dips. Those at the Fermi level are averaged over about 0.1 eV, so beside a steep edge they take in its tail.", "The rest of the states lies in shells that aren't named, such as most elements' outer s, or in no orbital, as between the atoms. Most metals' empty p shells aren't projected on, so their neighbours' counts and shares take in part of that weight.", "The d shell of Y is wide enough to take in part of the neighbours' states, so its weight in the filled states and at the Fermi level can be too high.", "These states are calculated without spin–orbit coupling, which would split Sn 5p."], "caution": "The crystal's structure or ground state is in some doubt; see the notes after the results.", "structure": {"cell": {"a": 4.705, "c": 7.446}, "sites": [["Y", "2a", 0, 0, 0], ["Ag", "2b", "1/3", "2/3", 0.186], ["Sn", "2b", "1/3", "2/3", 0.7809]], "relaxed_in": "r²SCAN", "starting_structure": "a calculated one from the Materials Project"}, "values": {"filled_shells": {"Y 4d": {"electrons_per_atom": 2.1, "centre_eV": -2.55, "lower_mark_eV": -6.9, "upper_mark_eV": -0.8}, "Ag 4d": {"electrons_per_atom": 9.7, "centre_eV": -5.6, "lower_mark_eV": -6.0, "upper_mark_eV": -4.8}, "Sn 5s": {"electrons_per_atom": 1.4, "centre_eV": -8.03, "lower_mark_eV": -9.0, "upper_mark_eV": -3.9}, "Sn 5p": {"electrons_per_atom": 3.3, "centre_eV": -2.64, "lower_mark_eV": -5.7, "upper_mark_eV": -1.1}}, "states_at_the_fermi_level_per_eV_per_atom": 0.13, "mean_states_per_eV_per_atom_in_ranges_from_the_fermi_level": {"−1.5 to 0 eV": 0.39, "−0.3 to 0 eV": 0.075, "0 to 0.3 eV": 0.23, "0 to 1.5 eV": 0.47}, "shares_at_the_fermi_level_percent": {"Y 4d": 65, "Sn 5p": 19, "Ag 4d": 6, "Sn 5s": 1, "the rest": 9}, "states_at_the_fermi_level_per_eV_per_atom_of_its_element": {"Y 4d": 0.24, "Ag 4d": 0.024, "Sn 5s": 0.003, "Sn 5p": 0.071}}, "ground_state": {"method": "r²SCAN", "program": "our DFT code", "energy_above_hull_meV_per_atom": 0, "magnetic_order": "none"}, "notes_on_the_results": {"notes": ["Within 1.5 eV of the Fermi level the density of states, per eV and atom and averaged over about 0.1 eV, is highest (0.94) at the lower end of that range. Within 1.5 eV of the Fermi level it is lowest (0.067) at −0.15 eV.", "The remaining notes are on the crystal's structure and ground state.", "Learned potentials relaxed some other structures of this formula and put them higher, and DFT didn't calculate them, so one may still be lower."]}, "run_times": {"this_property": ["Our DFT code, r²SCAN single point with density of states (6 atoms, 405 k-points, 2,304-point k-mesh for the density of states): 22 s on 4 vCPUs (AMD EPYC)."]}}